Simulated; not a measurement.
{"formula": "GaNbO4", "space_group": "C2/m", "property": "barrier to an ion's migration", "of": {"ion": "Ga", "charge": 3, "mechanism": "vacancy", "path": "the easiest"}, "method": {"name": "r²SCAN in a supercell, on paths from nudged elastic bands in the learned potential PET-MAD", "program": "The DFT code, with UPET 0.3.1 and ASE 3.30 for the paths"}, "notes": ["The barrier is the least energy, above the lowest form of one isolated vacancy, at which the hops that were found join into an endless path. The energy to make the vacancy, its binding to other defects, and zero-point motion are left out.", "The potential's own values and the size corrections come from structures that the learned potential PET-MAD relaxed and DFT didn't. The potential was trained on r²SCAN, and has no notion of charge.", "Each energy has its own size correction, for the strain between the defect and its periodic copies, which the potential finds in a cell of 288 atoms. By a sum over point charges, the charge's interaction with its copies makes the barrier too high by about 1.3 eV divided by the static permittivity, which wasn't calculated.", "Fixed settings of the search for hops, unless a run says otherwise: BFGS relaxes the defect's forms to 0.015 eV/Å or for 150 steps, whichever comes first. A band starts with 5 to 9 images between its ends, and has springs of 1 eV/Å² and the improved tangent. FIRE moves it to 0.3 eV/Å or for 25 steps, and then, with its top image climbing and looser limits for the others, to 0.04 eV/Å or for 80 steps. A band that passes a resting place is split there. A top image that hasn't settled is then moved on its own, by BFGS. A hop is given up if its ends relax to other places, if over 0.12 eV/Å is left on its top image, or if an atom jumps over 2.2 Å between images. In a larger cell BFGS relaxes each form and saddle to 0.01 eV/Å or for 110 steps, with a saddle kept from moving along its band. Any band still running 120 minutes into the search is stopped, and so is any relaxation at 180 minutes.", "Fixed settings of DFT's correction of a hop: it takes up to 10 quasi-Newton steps, which start from the potential's force constants and move no atom over 0.2 Å. They end once the next is predicted to change the energy by under 0.02 eV, or 0.06 after the last that is allowed, and that change is added. A saddle whose first forces reach 0.15 eV/Å (rms) is also tested by a step off it, if any step is left.", "The remaining notes are on the crystal's structure and ground state.", "In a wide-gap oxide of Ti, V, Nb, Ta, Mo or W, the gap in r²SCAN is typically 0 to 15% below the measured edge of absorption, by our tests."], "caution": "Some of these results are doubtful; see the notes after them.", "structure": {"cell": {"a": 12.491, "b": 3.795, "c": 6.622, "beta": 107.9}, "sites": [["Ga", "4i", 0.1976, 0, 0.316], ["Nb", "4i", 0.1035, 0, 0.7323], ["O", "4i", 0.0543, 0, 0.3649], ["O", "4i", 0.1379, 0, 0.0162], ["O", "4i", 0.259, 0, 0.6454], ["O", "4i", 0.3621, 0, 0.2979]], "relaxed_in": "r²SCAN", "starting_structure": "a measured one from the Crystallography Open Database"}, "values": {"barrier_eV": 1.56, "path_crosses_the_crystal": "along b", "hops_calculated_in_DFT": [{"between": "two Ga sites", "length_Å": 3.79, "direction": "along b", "saddle_above_the_lowest_form_eV": 1.56}, {"between": "two Ga sites", "length_Å": 3.05, "saddle_above_the_lowest_form_eV": 1.59}], "neighbours_of_the_moving_ion": {"at_the_limiting_saddle": "3 O at 1.74 to 1.80 Å", "nearest_other_atom_there": "O at 2.72 Å", "nearest_O_there_had_they_not_moved": "1.52 to 1.90 Å", "nearest_O_when_it_is_on_its_lattice_site": "6 at 1.89 to 2.10 Å"}, "size_correction_in_the_barrier_eV": -0.05, "by_the_learned_potential_alone": {"barrier_eV": 1.4, "energies_along_the_limiting_hop_without_size_correction_eV": [0.0, 0.86, 1.44, 1.18, 0.71, 0.49, 0.71, 1.16, 1.45, 0.87, 0.0], "limiting_hop_bows_by_Å": 1.1}}, "ground_state": {"method": "r²SCAN", "program": "dft", "energy_above_hull_meV_per_atom": 0, "magnetic_order": "none"}, "notes_on_the_results": {"notes": ["The supercell has 72 atoms and repeats every 9.5 Å, with the crystal's lattice held. The vacancy is made by removing Ga³⁺, against a uniform background charge, so no polaron goes with it. A real vacancy may take a lower charge than that.", "In the potential, and before any correction for the cell's size, the limiting hop has a resting place on the way, 0.96 eV below the saddle.", "On the potential's vacancy and saddle, r²SCAN found forces of 0.37 eV/Å (rms). Relaxing them in r²SCAN moved atoms by up to 0.15 Å. That took 2 steps for the vacancy and 2 steps for the saddle.", "By the potential alone, on structures that it relaxed and with its size corrections, joining hops into one network in the (2 0 −1) plane takes 1.9 eV more than its own easiest path.", "Joining hops into one network in all three directions takes 3.76 eV, by a calculation that rests partly on structures which only the potential relaxed.", "In the supercell the potential has 1.45 eV for the saddle that limits its own easiest path, and on the same structures, with no atom moved, a second potential, PET-OMat, has 1.55 eV.", "The search follows a limited number of forms and hops, and can miss a lower path. Of 5 candidate hops, 4 were followed to a saddle.", "The remaining notes are on the crystal's structure and ground state.", "The crystal's relaxation began in space group C2 with 12 atoms in the primitive cell, and ended within 0.03 Å of the higher symmetry of space group C2/m."]}, "run_times": {"this_property": ["The learned potential PET-MAD, relaxations and nudged elastic bands for a vacancy's hops (71 atoms, at least 4 paths, minima and saddles relaxed again with 287 atoms): 13 min on 16 vCPUs (AMD EPYC).", "The learned potential PET-MAD, finite-difference Hessian to precondition DFT's steps, 3 runs (71 atoms): 61 to 69 s each on 4 vCPUs (Intel Xeon), summing to 3.2 min.", "r²SCAN single point, 10 runs (71 atoms, 1 k-point, charged cell): 28 to 37 s each on 4 vCPUs (AMD EPYC), summing to 5.1 min.", "Together these used 4.0 vCPU-hours."]}}